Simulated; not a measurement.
{"formula": "Y5Fe2Te2", "space_group": "Cmcm", "property": "Bader charges", "method": {"name": "r²SCAN+rVV10, with Bader's analysis of the density", "program": "our DFT code", "known_error": "In our tests on over 100 crystals, our DFT code's and VASP's mean charges of an element differed by 0.01 e in the median, and by about 0.3 e at most, in perchlorates, where our DFT code's match a calculation with all the electrons."}, "notes": ["Sites are numbered by element in the order of the structure's list, and are given only where an element's atoms differ by 0.05 e or more.", "A Bader charge is not an oxidation state: in a salt it's usually smaller, and in an alloy it also counts how the atoms share the space.", "Our own script averages the atoms' charges, and gives any maximum of the density on a bond between two like atoms of a non-metal or metalloid to those atoms.", "Electrons between the atoms, as in an electride, count as an atom's unless the density has a maximum there.", "The values leave out spin–orbit coupling.", "The remaining notes are on the crystal's structure and ground state.", "r²SCAN+rVV10 can give a metal moments that are too large, or that the real one lacks, and can choose the wrong order."], "structure": {"cell": {"a": 3.993, "b": 15.124, "c": 15.11}, "sites": [["Y", "4c", 0, 0.1065, 0.25], ["Y", "8f", 0, 0.2447, 0.6259], ["Y", "8f", 0, 0.4644, 0.1199], ["Fe", "4c", 0, 0.3248, 0.25], ["Fe", "4c", 0, 0.9056, 0.25], ["Te", "8f", 0, 0.1178, 0.0386]], "relaxed_in": "r²SCAN+rVV10", "starting_structure": "a measured one from the Crystallography Open Database"}, "values": {"mean_charges_e": {"Y": 1.31, "Fe": -1.67, "Te": -1.6}, "charges_of_unlike_sites_e": {"Y1": 0.74, "Y2": 1.45, "Y3": 1.45, "Fe1": -1.7, "Fe2": -1.63}, "mean_basin_volumes_Å3": {"Y": 19.6, "Fe": 25.6, "Te": 39.5}}, "ground_state": {"method": "r²SCAN+rVV10", "program": "our DFT code", "energy_above_hull_meV_per_atom": 22, "magnetic_order": "antiferromagnetic"}, "run_times": {"this_property": ["Our DFT code, r²SCAN+rVV10 single point with Bader charges (36 atoms, 120 k-points, spin-polarised): 7.0 min on 16 vCPUs (AMD EPYC)."]}}